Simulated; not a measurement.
{"what": "The least recoil energy that knocks Cl off a surface, as in sputtering and in the ion step of plasma atomic layer etching", "surface": "bare Al(110), then modified (added Cl: 6 in the cell, or 6.7 per nm²)", "kick": "It's given to the Cl atom, along the outward normal.", "series": "Other records change the material, its ending, the modifier, its coverage, the kicked atoms or the angle.", "method": "Born–Oppenheimer molecular dynamics in plane-wave PAW DFT, with r²SCAN in VASP, a cutoff of 400 eV and no dipole correction. It has a shifted 2×2 mesh, Gaussian smearing of 0.2 eV, whose free energy it follows, and the PAW files Al and Cl.", "search": "The kicked atoms are given one common velocity, and the rest start still, at 0 K. Velocity Verlet moves them on VASP's forces, with no thermostat and a time step that keeps each move under about 0.1 Å. As bonds stretch, the electrons are solved again from spin-polarised starts, and a lower state is taken. A trial near the threshold then goes back to about where that state became the lower. The energy that it still gains is added to the outward motion of the kicked atoms and their ligands. A trial ends once the leading atom has turned back, or has come clear, with whatever it carries, by 2.5 Å more than the covalent radii's sum and at least 4 Å, or by 0.8 Å less once it's over the whole slab and pulled by under 0.2 eV/Å. One that does neither in 1.6 ps or 700 steps, or that nears the slab's next image, counts as not leaving. One that is clear counts as leaving if it has energy to spare. That is its kinetic energy along the normal, less the binding that remains and the numerical drift of the total energy, of which a hot molecule, or one with atoms that weren't kicked, is charged only its rise's share. The binding comes from the slab and the fragment calculated apart, each neutral and as it stands. Kicks are tried until one that takes it off and one that doesn't lie within 6%. That assumes that a stronger kick never does less, which can fail where the atom runs into others or can take them with it. Where that seemed likely, a weaker kick was tried too.", "limits": "This is one site and one direction, and counts only the first flight. What leaves is taken to be neutral, and the electrons stay in their lowest state that was found. Their total spin is free to change, which a real flight may be too quick for, and would then cost more. There are no vibrations, which would spread the threshold, and no spin–orbit coupling, which would lower it for a heavy open-shell atom. It isn't the ion energy at which sputtering begins, since an ion passes on only part of its energy, and that has to be turned outwards.", "check_against_measurements": "Three thresholds in r²SCAN were checked against electron-beam damage. A threshold's largest part is the energy to free an atom, which was checked by 24 elements' cohesive energies, without zero-point or spin–orbit terms. In r²SCAN those are a mean of 0.36 eV (6%) off, and the differences between elements 0.51 eV (25%), of which 94% have the right sign. The three thresholds meet the marks that were set beforehand, but those differences miss theirs, of 20%, so a comparison between elemental solids is rough. Its bonds to other elements weren't checked.", "slab": "Al₆₄Cl₆, over 90 Å². The slab was cut from the bulk crystal, with 8 atomic layers. The lowest 3 are held at the bulk's places. The modified layer is the lowest, in r²SCAN+rVV10 in our DFT code, of those that learned potentials proposed after 6,311 trial structures. A plasma leaves a layer that is less ordered, and often thicker. Its lattice is r²SCAN+rVV10's, from our DFT code. Its free atoms were relaxed in r²SCAN in VASP, to a largest force of 0.04 eV/Å.", "threshold_in_r²SCAN": {"eV": 4.79, "between_eV": [4.543, 4.793], "found": "where the spare energy vanishes, by interpolation", "the_Cl_leaves_just_above_it_as": "Cl", "ratio_to_the_frozen_removal_energy": 1.29}, "doubts": ["Some of these results are doubtful; see the notes after them."], "the_kicked_atoms": {"about": "In r²SCAN, before the kick. Bonds are judged by distance, up to 1.25 times the covalent radii's sum, but none is counted between a compound's cations, and only one for an H on a non-metal. Bader's charges scatter by about 0.1 e between like atoms.", "kicked_mass_Da": 35.5, "depth_of_the_Cl_under_the_highest_atom_Å": 0.0, "bonds_to_the_rest_Å": {"Cl–Al": [2.15]}, "Bader_charges_e": {"the_kicked_Cl": -0.81, "mean_of_the_atoms_that_hold_it": {"Al": 0.77}}}, "frozen_removal_energy": {"about": "The energy to take the kicked atoms far away with every atom frozen, theirs and the slab's, as single points on the r²SCAN structure. The slab and the free atoms are each neutral, and each the lowest that a few starting spins led to. The other methods start from r²SCAN's electronic states, and only rVV10 has long-range dispersion. Nothing relaxes, so it's more than a desorption energy.", "eV": {"r²SCAN": 3.71, "r²SCAN+rVV10": 3.83, "PBEsol": 3.85, "RPBE": 3.38}, "the_methods": "agree that it costs energy", "spread_eV": 0.46, "spread_%_of_r²SCAN's": 12.5, "moments_in_r²SCAN_μB": {"free Cl": 1, "the slab that is left": 0.0}}, "trials_in_r²SCAN": [{"kick_eV": 4.543, "outcome": "Cl comes clear, but would fall back", "after_fs": 150, "steps_calculated": 48, "highest_rise_Å": 3.61, "kinetic_energy_along_the_normal_eV": 0.22, "binding_that_remains_eV": 0.7, "spare_eV": -0.46, "gained_by_changes_of_spin_state_eV": 0.01, "drift_of_the_total_energy_%_of_the_kick": -0.3}, {"kick_eV": 4.793, "outcome": "Cl leaves", "after_fs": 114, "steps_calculated": 40, "highest_rise_Å": 3.47, "kinetic_energy_along_the_normal_eV": 0.71, "binding_that_remains_eV": 0.72, "spare_eV": 0.01, "gained_by_changes_of_spin_state_eV": 0.01, "drift_of_the_total_energy_%_of_the_kick": -0.4}, {"kick_eV": 5.493, "outcome": "Cl leaves", "after_fs": 84, "steps_calculated": 37, "highest_rise_Å": 3.28, "kinetic_energy_along_the_normal_eV": 1.71, "binding_that_remains_eV": 0.67, "spare_eV": 1.05, "gained_by_changes_of_spin_state_eV": 0.01, "drift_of_the_total_energy_%_of_the_kick": -0.1}], "the_slowest_flight_that_left": {"about": "In r²SCAN, after the kick of 4.793 eV. The rise, the kinetic energy and the pull are along the normal, for the centre of mass of the kicked atoms with any ligands that hung on them, less any that have broken away. Their moment is that within the PAW spheres, which hold only part of it.", "columns": ["fs", "rise_Å", "kinetic_energy_eV", "the_cell's_potential_energy_eV", "pull_back_eV_per_Å", "moment_μB"], "rows": [[10.3, 0.51, 4.02, 0.73, 2.13, 0.0], [22.6, 1.04, 2.96, 1.65, 1.85, 0.0], [37.05, 1.57, 2.1, 2.38, 1.41, 0.0], [51.19, 2.02, 1.55, 2.91, 1.04, 0.0], [71.23, 2.55, 1.08, 3.46, 0.78, 0.0], [94.31, 3.07, 0.82, 3.85, 0.33, 0.31]], "hardest_pull_eV_per_Å": 2.13, "at_a_rise_of_Å": 0.51, "as_Cl_comes_clear": {"angle_from_the_normal_deg": 0, "kinetic_energy_of_its_sideways_motion_eV": 0.0, "kinetic_energy_of_the_slab_eV": 0.1, "largest_move_of_an_atom_of_the_slab_Å": 0.91}}, "least_energy_of_a_particle_that_could_give_the_kick": {"about": "By the kinematics of one elastic head-on collision, from the r²SCAN threshold. They hold only for one direct hit from behind the atom, as by an electron that has crossed a thin foil, and aren't thresholds for a plasma's ions.", "an_ion_eV": {"He": 13.1, "Ne": 5.18, "Ar": 4.8, "Kr": 5.73, "Xe": 7.15}, "an_electron_keV": 72.2}, "tests_of_the_method": {"The frozen removal energy in r²SCAN on a shifted 3×4 mesh": {"eV": 3.68, "difference_eV": -0.03, "difference_%": -0.8}}, "structure": {"about": "In Å, with atoms counted from 0.", "cell": [[11.281, 0.0, 0.0], [0.0, 7.977, 0.0], [0.0, 0.0, 26.0]], "symbols": ["Al", "Al", "Al", "Al", "Al", "Al", "Al", "Al", "Al", "Al", "Al", "Al", "Al", "Al", "Al", "Al", "Al", "Al", "Al", "Al", "Al", "Al", "Al", "Al", "Al", "Al", "Al", "Al", "Al", "Al", "Al", "Al", "Al", "Al", "Al", "Al", "Al", "Al", "Al", "Al", "Al", "Al", "Al", "Al", "Al", "Al", "Al", "Al", "Al", "Al", "Al", "Al", "Al", "Al", "Al", "Al", "Al", "Al", "Al", "Al", "Al", "Al", "Al", "Al", "Cl", "Cl", "Cl", "Cl", "Cl", "Cl"], "positions": [[1.41, 1.994, 2.0], [1.41, 5.983, 2.0], [4.23, 1.994, 2.0], [4.23, 5.983, 2.0], [7.051, 1.994, 2.0], [7.051, 5.983, 2.0], [9.871, 1.994, 2.0], [9.871, 5.983, 2.0], [2.82, 3.988, 3.41], [2.82, 0.0, 3.41], [5.64, 3.988, 3.41], [5.64, 0.0, 3.41], [8.461, 3.988, 3.41], [8.461, 0.0, 3.41], [0.0, 3.988, 3.41], [0.0, 0.0, 3.41], [4.23, 5.983, 4.82], [4.23, 1.994, 4.82], [7.051, 5.983, 4.82], [7.051, 1.994, 4.82], [9.871, 5.983, 4.82], [9.871, 1.994, 4.82], [1.41, 5.983, 4.82], [1.41, 1.994, 4.82], [5.626, 0.0, 6.236], [5.655, 3.989, 6.236], [8.461, 0.0, 6.243], [8.461, 3.988, 6.238], [0.014, 0.0, 6.236], [-0.014, 3.988, 6.236], [2.82, 0.0, 6.238], [2.82, 3.988, 6.243], [7.055, 2.003, 7.704], [7.055, 5.973, 7.704], [9.867, 2.003, 7.704], [9.867, 5.973, 7.704], [1.415, 1.985, 7.704], [1.415, 5.992, 7.704], [4.226, 1.985, 7.704], [4.226, 5.992, 7.704], [8.461, 3.988, 9.141], [8.461, 0.0, 9.111], [0.022, 3.988, 9.092], [-0.021, 0.0, 9.092], [2.821, 3.988, 9.111], [2.821, 0.0, 9.141], [5.619, 3.988, 9.092], [5.662, 0.0, 9.092], [9.857, 5.984, 10.606], [9.856, 1.992, 10.607], [1.426, 5.98, 10.607], [1.425, 1.996, 10.607], [4.216, 5.98, 10.607], [4.216, 1.996, 10.606], [7.066, 5.985, 10.607], [7.066, 1.992, 10.607], [0.028, -0.001, 11.847], [-0.026, 3.988, 11.847], [2.821, 0.0, 11.984], [2.821, 3.987, 12.049], [5.614, 0.0, 11.847], [5.668, 3.988, 11.847], [8.461, -0.001, 12.049], [8.461, 3.989, 11.984], [6.771, 0.0, 13.813], [2.82, 0.003, 14.134], [1.13, 3.989, 13.813], [8.461, 3.991, 14.134], [10.152, -0.002, 13.813], [4.511, 3.987, 13.813]], "held_atoms": [0, 1, 2, 3, 4, 5, 6, 7, 8, 9, 10, 11, 12, 13, 14, 15, 16, 17, 18, 19, 20, 21, 22, 23], "kicked_atoms": [65], "direction_of_the_kick": [0, 0, 1], "moves_of_over_0.2_Å_by_the_end_of_the_trial_at_4.793_eV": {"Al 56": [0.22, 0.0, 0.19], "Al 58": [0.0, 0.0, 0.91], "Al 60": [-0.22, 0.0, 0.19], "Cl 65": [0.0, 0.0, 3.47]}}, "notes_on_the_results": {"doubts": ["At 4.543 eV much binding remained where the trajectory stopped, 0.70 eV (15% of the kick). That usually means that the fragment still shares charge with the slab, which r²SCAN exaggerates. Any further loss to the slab is neglected."]}, "run_times": ["r²SCAN relaxation in VASP (70 atoms): 657 s on 32 vCPUs (Intel Xeon).", "single point in VASP (r²SCAN), 7 runs (69 to 70 atoms): 197 to 570 s each on 32 vCPUs (AMD EPYC, Intel Xeon).", "single points of a free atom or molecule in VASP, in several spin states (r²SCAN) (1 atoms): 31 s on 16 vCPUs (AMD EPYC).", "a leg of a r²SCAN trajectory in VASP, 3 runs (70 atoms): 3,682 to 4,550 s each on 32 vCPUs (AMD EPYC, Intel Xeon).", "single points in VASP (r²SCAN, r²SCAN+rVV10, PBEsol, RPBE), 2 runs (69 to 70 atoms): 252 to 519 s each on 32 vCPUs (AMD EPYC).", "single points of a free atom or molecule in VASP, in several spin states (r²SCAN, r²SCAN+rVV10, PBEsol, RPBE) (1 atoms): 41 s on 16 vCPUs (AMD EPYC).", "r²SCAN single point in VASP, with Bader's charges by critic2 (70 atoms): 200 s on 32 vCPUs (AMD EPYC)."]}